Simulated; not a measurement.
{"formula": "Pd4Au3", "space_group": "Immm", "property": "plasma frequency and Fermi velocity", "method": {"name": "r²SCAN", "program": "The DFT code and BoltzTraP2 26.3.1", "known_error": "In our tests on 28 metals, its plasma frequencies missed the measured ones by 13% in the median and were mostly too high, most of all in the magnets Fe and FeSn, at 1.7 and 2.6 times the measured."}, "notes": ["BoltzTraP2 interpolated the bands from 2500 irreducible k-points. The sums over the Fermi surface are at 300 K, without spin–orbit coupling. The plasma frequency is Drude's, unscreened. All electrons are taken to have one mean free path λ, which isn't calculated. Correlations that make electrons heavier are left out."], "values": {"plasma_frequency_eV": 5.37, "rms_fermi_velocity_1e5_m_per_s": 4.18, "resistivity_times_mean_free_path_1e-16_ohm_m2": 9.68, "lowest_plasma_frequency_eV": 4.71, "highest_plasma_frequency_eV": 5.81, "resistivity_times_mean_free_path_along_best_axis_1e-16_ohm_m2": 7.03, "resistivity_times_mean_free_path_along_worst_axis_1e-16_ohm_m2": 14.0}, "structure": {"cell": {"a": 2.832, "b": 3.959, "c": 19.977}, "sites": [["Pd", "4i", 0, 0, 0.2847], ["Pd", "4i", 0, 0, 0.428], ["Au", "2a", 0, 0, 0], ["Au", "4i", 0, 0, 0.1443]], "relaxed_in": "r²SCAN", "starting_structure": "a calculated one from the Alexandria database"}, "ground_state": {"method": "r²SCAN", "program": "dft", "energy_above_hull_meV_per_atom": 12, "magnetic_order": "none"}, "notes_on_the_results": {"notes": ["The plasma frequency is 5.81 eV along a, 5.53 along b and 4.71 along c, with a root mean square of 5.37.", "The resistivity times λ is 7.03 × 10⁻¹⁶ Ω m² along a, 10.4 along b and 14.0 along c, with a harmonic mean of 9.68."]}, "run_times": {"this_property": ["r²SCAN single point with band energies (7 atoms, 392 k-points, bands at 130 k-points): 12 s on 4 vCPUs (AMD EPYC).", "r²SCAN single point with band energies, 8 runs (7 atoms, 392 k-points): from 10 s (bands at 373 k-points) to 18 s (bands at 833 k-points) on 16 vCPUs (AMD EPYC), summing to 1.9 min.", "BoltzTraP2, band interpolation and Boltzmann transport, 4 runs (7 atoms): from 15 s (11 bands, 130 irreducible k-points) to 44 s (12 bands, 2,500 irreducible k-points) on 4 vCPUs (Intel Xeon), summing to 99 s.", "Together these used 37 vCPU-minutes."]}}